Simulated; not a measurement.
{"formula": "Ba3LaMn2O8", "space_group": "Amm2", "property": "lattice thermal conductivity", "of": {"temperature_K": 600}, "method": {"name": "the phonons' Boltzmann equation with three-phonon, four-phonon and isotope scattering but none by electrons or spins, and wave-like tunnelling between branches, on forces from r²SCAN+U", "program": "The DFT code, phono3py 4.13 and FourPhonon 1.3, with our own scripts for the force constants", "known_error": "In our tests near 300 K, some in PBEsol, crystals that were too anharmonic for this method or had imaginary modes came out at 0.3 to 4 times the measured value."}, "notes": ["The crystal is taken as perfectly ordered, and any mixing of its elements on one kind of site, as in a solid solution, would usually lower the conductivity, and greatly if their masses differ widely.", "The forces are those of the ferromagnetic state that was calculated, at 0 K. Heat that the spins carry is left out, and so is their scattering of phonons. That scattering would lower the lattice's part, above all where the spins are disordered. In r²SCAN+U the crystal has no gap, or one of under 0.1 eV. Heat that electrons carry, which is most of a good metal's, is left out, and so is their scattering of phonons. In our test, InAs, InSb and black phosphorus, whose calculated gaps are under 0.1 eV, came within 13% of their measured conductivities. Cu, TiC and θ-TaN came within 15% of the lattice's part in published calculations that have that scattering, but W was 4 times as high. Al was about 2 to 3.5 times as high as published even without it. TiN, HfN, TaC and NbC, which were checked for their high values, were 4 to 9 times as high as published lattice parts.", "An element's sites are numbered in the order in which the structure lists them.", "The supercells' electrons are smeared by 0.2 eV, which weakens any anomaly that comes from the Fermi surface.", "Wavevectors q are in the reciprocal axes of the conventional cell.", "The remaining notes are on the crystal's structure and ground state.", "r²SCAN+U can choose the wrong magnetic order, or give one to a crystal that really has none."], "caution": "Some of these results are doubtful; see the notes after them.", "values": {"conductivity_W_per_m_K": null}, "structure": {"cell": {"a": 5.634, "b": 5.63, "c": 12.852}, "sites": [["Ba", "2a", 0, 0, 0], ["Ba", "2a", 0, 0, 0.2885], ["Ba", "2b", 0.5, 0, 0.4944], ["La", "2b", 0.5, 0, 0.7741], ["Mn", "2a", 0, 0, 0.6428], ["Mn", "2b", 0.5, 0, 0.1412], ["O", "2a", 0, 0, 0.4948], ["O", "2a", 0, 0, 0.7952], ["O", "2b", 0.5, 0, 0.2911], ["O", "2b", 0.5, 0, 0.9764], ["O", "8f", 0.2593, 0.2431, 0.6474]], "relaxed_in": "r²SCAN+U (U = 1.7 eV on Mn)", "starting_structure": "a guess, made by putting other elements into another crystal's structure, and relaxing or resizing it with learned potentials"}, "ground_state": {"method": "r²SCAN+U", "program": "dft", "energy_above_hull_meV_per_atom": 9, "magnetic_order": "ferromagnetic", "kind_of_order_is_decided_in_this_method": false}, "notes_on_the_results": {"notes": ["The conductivity isn't settled, since at 600 K the calculated widths of its phonons are on average 18.0% of their frequencies, counting none as over 100%, and we trust this perturbation theory only up to 8%. Without four-phonon scattering, whose calculated rates are unsure once they are so high, the mean width would be 10.1%. The fitted force constants give no imaginary phonon.", "The solution itself came to 0.93 W/(m K), as a mean over directions. That and the figures below may be far off, and count as no values. In our tests, crystals that were too anharmonic mostly came out at 0.4 to 0.9 times their measured conductivities, but CuI at 4 times. The force constants were fitted to the forces in 100 randomly displaced supercells, without the long-range forces of Born charges, which need a gap.", "By direction, the solution came to 1.03 W/(m K) along a, 1.08 along b and 0.66 along c.", "The heat capacity is 2.73 MJ/(m³ K). In displacements as large as classical thermal motion's, the cubic forces are 22% of the harmonic ones. The strongest bonds set that figure, which says little of a loosely held atom. Over all the modes, most of which carry little heat, the phonons' widths are on average 18.0% of their frequencies, and would be 10.1% without four-phonon scattering. Four-phonon collisions make 28% of the scattering of those that carry the heat.", "Half of the heat is carried by phonons below 89 cm⁻¹, and nine tenths below 439, in a spectrum that reaches 560. Half is carried by free paths of over 0.67 nm, in modes that hold 3.8% of the heat capacity. Half is carried by phonons that are faster than 2.3 km/s, and half by those that live longer than 0.40 ps. These medians follow whichever modes still carry the heat, so more scattering can raise them.", "By frequency, in steps of 50 cm⁻¹ from zero, the shares of the heat are 27, 27, 10, 2, 3, 6, 3, 5, 8 and 7%, with 2% above 500. By branch, counted from the lowest at each wavevector, the first 6 carry 7, 25, 4, 13, 6 and 2%, and the other 36 together 44%.", "These are the 8 modes with the largest shares of the heat on this mesh of 486 wavevectors, each with its number of equivalent wavevectors, its frequency, speed and lifetime, and their joint share: branch 4 at q = (0, 1/9, 0), ×2, 36 cm⁻¹, 5.3 km/s, 4.3 ps, 5.0%; branch 4 at q = (0, 0, 1/3), ×2, 48 cm⁻¹, 5.3 km/s, 1.2 ps, 2.0%; branch 2 at q = (1/9, 0, 0), ×2, 20 cm⁻¹, 3.0 km/s, 5.5 ps, 2.0%; branch 2 at q = (0, 2/9, 0), ×2, 37 cm⁻¹, 3.0 km/s, 6.2 ps, 1.8%; branch 2 at q = (0, 0, 1/3), ×2, 23 cm⁻¹, 2.5 km/s, 4.8 ps, 1.8%; branch 2 at q = (0, 1/9, 0), ×2, 20 cm⁻¹, 2.9 km/s, 5.2 ps, 1.8%; branch 2 at q = (1/9, 1/9, 0), ×4, 31 cm⁻¹, 3.1 km/s, 2.2 ps, 1.6%; branch 2 at q = (0, 1/9, 1/3), ×4, 32 cm⁻¹, 2.9 km/s, 2.0 ps, 1.5%. The modes nearest Γ also stand for the longer waves that the mesh misses, so their shares, and those of the lowest frequencies, depend on the mesh. The four-phonon rates are sampled at random, so the lifetime and share of a mode that is scattered mostly that way can be far off.", "It would be 37% higher without four-phonon scattering, the same with one isotope of each element, and 1% lower by relaxation times, which treat every collision as resisting the flow. Tunnelling between modes gives 64% of it, or 0.59 W/(m K), which is left out of the shares of the heat above. Our own correction for the longest sound waves, which phono3py's mesh samples poorly, gives 3% of the conductivity. In grains of 100 nm, whose walls scatter every phonon, it is 0.91 W/(m K), or 98% as much. That includes 0.59 W/(m K) of tunnelling, which was calculated again with the walls' scattering added to the modes' widths. Of the heat in those grains, tunnelling aside, half is carried below 94 cm⁻¹ and nine tenths below 440, and the lowest three branches carry 35%. With tunnelling, the conductivity within such a grain is 1.02 W/(m K) along a, 1.06 along b and 0.66 along c. Tunnelling isn't calculated again for the mean values without four-phonon scattering and with one isotope of each element, but is held at 0.59 W/(m K).", "By the fitted force constants, the lowest optical mode at Γ is 25 cm⁻¹, moving the atoms mostly along a, with 50% of its kinetic energy on La and 43% on O (35% on O2); and the lowest mode of the waves that double the cell, at the zone-boundary point q = (0, 0, 1), is 22 cm⁻¹, moving the atoms mostly along a, with 69% of its kinetic energy on La and 29% on O (24% on O2). Under 40 cm⁻¹ the fit can be off by tens of cm⁻¹, and can hide a weak instability. A mode can be low because its atoms are heavy, so these shares needn't show which atom is held most loosely.", "At 600 K its phonons are strongly damped. Heat then also shifts their frequencies, which is left out, and can change the value by a third or more.", "Its harmonic spectrum, by frozen waves, leaves it unsettled whether any mode is imaginary. The lowest came out at 10i cm⁻¹ at Γ.", "The remaining notes are on the crystal's structure and ground state.", "The magnetic order is undecided, since the lowest states are too close to rank with confidence.", "The crystal comes out as a metal with its U, which suits insulators: a U favours moments, and an order of charges or orbitals that would open a gap can be missed."]}, "run_times": {"this_property": ["Drawing of randomly displaced supercells: 2 s on 4 vCPUs (AMD EPYC).", "r²SCAN+U single point, 104 runs (spin-polarised): from 32 s (42 atoms, 3×3×3 k-mesh) to 3.1 min (70 atoms, 48 k-points) on 16 vCPUs (AMD EPYC), summing to 2.3 h.", "phono3py and FourPhonon, phonon Boltzmann transport with three-phonon scattering and randomly sampled four-phonon processes, after a fit of force constants to given forces (14 atoms, 486 three-phonon q-points): 5.1 min on 16 vCPUs (AMD EPYC).", "Together these used 38 vCPU-hours."]}}